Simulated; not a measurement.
{"formula": "IrVTe4", "space_group": "Cm", "property": "Mössbauer parameters", "of": {"nucleus": "193Ir"}, "method": {"name": "r²SCAN+rVV10", "program": "dft", "known_error": "These runs use the DFT code's usual PAW data, as the ground state did."}, "notes": ["The hyperfine field rests on the calculated magnetic order, leaves out its orbital and dipolar parts, which can be as large, and isn't given as a value. It has hardly been tested at this nucleus, and may be several times off.", "Spin–orbit coupling is left out, which can move the gradients at and beside Ir and Te. In our tests it moved some heavy elements' by next to nothing, and Bi's in Bi₂Se₃ by over half.", "The gradients are those of the magnetic state, whose order, uneven filling of the orbitals or slight distortion can give a site a gradient or an asymmetry that the structure's symmetry forbids.", "The remaining notes are on the crystal's structure and ground state.", "r²SCAN+rVV10 can give a metal moments that are too large, or that the real one lacks, and can choose the wrong order."], "values": {"sites": {"Ir": {"isomer_shift_mm_per_s": -0.67, "quadrupole_splitting_mm_per_s": 0.9, "Vzz_1e21_V_per_m2": 5.82, "asymmetry": 0.2, "Vzz_axis": "at 30° to its shortest bond (to Te)", "contact_hyperfine_field_T": null}}}, "structure": {"cell": {"a": 13.589, "b": 3.854, "c": 6.26, "beta": 112.44}, "sites": [["Ir", "2a", 0, 0, 0], ["V", "2a", 0.4869, 0, 0.5936], ["Te", "2a", 0.0985, 0, 0.4654], ["Te", "2a", 0.3926, 0, 0.111], ["Te", "2a", 0.6373, 0, 0.9942], ["Te", "2a", 0.8488, 0, 0.5805]], "relaxed_in": "r²SCAN+rVV10", "starting_structure": "a calculated one from the Alexandria database"}, "ground_state": {"method": "r²SCAN+rVV10", "program": "dft", "energy_above_hull_meV_per_atom": 64, "magnetic_order": "antiferromagnetic"}, "notes_on_the_results": {"notes": ["The parameters are for atoms at rest. Velocities are for the γ ray of 73 keV. The splitting has the sign of eQVzz, for the ground level's tabulated quadrupole moment Q of +751 mb (Stone, IAEA, INDC(NDS)-0833, 2021).", "At Ir the calculation gives a contact hyperfine field of size 10.7 T.", "By Löwdin's projections in the DFT code, Ir's d orbitals hold 8.09 electrons, and dxy + dx²−y² − (dxz + dyz)/2 − dz² is +0.06, with z along the axis of Vzz. These counts move charge from anions to cations, so they compare only between sites with like neighbours, and to about 0.03 electron. A positive imbalance makes Vzz more positive, but uneven p orbitals, which aren't counted, often outweigh it.", "The isomer shift is against Ir metal, from the density at the nucleus by a straight line that is fitted to the measured shifts of 7 sites. So few sites make the known error itself unsure, and five of them are complex ions, which we calculated in salts of our own choice.", "The remaining notes are on the crystal's structure and ground state.", "Another structure of this formula, one built by analogy with a form of TaIrTe₄, in space group Pmn2_1, lies 16 meV per atom below the crystal."]}, "run_times": {"this_property": ["r²SCAN+rVV10 single point with electric field gradients (12 atoms, 640 k-points, spin-polarised): 3.4 min on 16 vCPUs (Intel Xeon).", "r²SCAN+rVV10 single point with electric field gradients on a coarser k-mesh as a check (12 atoms, 288 k-points, spin-polarised): 45 s on 16 vCPUs (Intel Xeon).", "r²SCAN+rVV10 single point (12 atoms, 288 k-points, spin-polarised): 85 s on 16 vCPUs (AMD EPYC).", "Together these used 90 vCPU-minutes."]}}